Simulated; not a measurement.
{"formula": "Tl2NiNp3O12", "space_group": "C2/m", "property": "magnetic ground state among collinear orders", "method": {"name": "r²SCAN", "program": "dft", "known_error": "On compounds of Ce, Yb and the actinides in our tests, it told rightly whether a magnet has a net moment or is an antiferromagnet in 29 of 41, and gave moments to 30 of 43 that have no magnetic order."}, "notes": ["The moments are spins alone, and a site's is that within a sphere whose radius is about 0.4 of its atom's shortest bond.", "A label such as Np2 counts that element's sites, in the structure's order.", "The values with spin–orbit coupling rest on a further run, with no atom moved and the spins started along c. All the others leave it out. A small change in an actinide's spin doesn't show that the coupling matters little.", "A partly filled 5f shell has several states in r²SCAN, and a calculation can end in one that is up to 0.1 eV per atom above the lowest, with another gap and another ranking of the magnetic orders. An order of the 5f electrons can distort a crystal far more here than it really does: in our tests it strained a cubic one by 3.5%.", "The moments on neptunium are the spins alone, without the orbital moment, which opposes the spin and is usually as large or larger. The real moments on neptunium, and their order, may be quite different, or they may vanish.", "r²SCAN puts the filled 5f levels of neptunium too high and the empty ones too low, so the real gap may be much wider than r²SCAN's, as it was by 1.5 to 2 eV in our tests of three dioxides.", "The ground state's two gaps alone don't show whether spin–orbit coupling has inverted the bands.", "With spin–orbit coupling a gap in r²SCAN is usually too narrow, unless the bands are inverted, so it needn't be nearer the real one than the gap without."], "caution": "Some of these results are doubtful; see the notes after them.", "structure": {"cell": {"a": 12.375, "b": 7.898, "c": 7.32, "beta": 120.22}, "sites": [["Tl", "4i", 0.3261, 0, 0.4974], ["Ni", "2a", 0, 0, 0], ["Np", "2c", 0, 0, 0.5], ["Np", "4e", 0.25, 0.25, 0], ["O", "4i", 0.0608, 0, 0.3103], ["O", "4i", 0.3183, 0, 0.0746], ["O", "8j", 0.1262, 0.1821, 0.0577], ["O", "8j", 0.1347, 0.1955, 0.6815]], "relaxed_in": "r²SCAN", "starting_structure": "a calculated one from the Alexandria database"}, "values": {"magnetic_order": "ferromagnetic", "kind_of_order_is_decided_in_this_method": true, "net_moment_μB_per_formula_unit": 3.0, "magnetisation_T": 0.11, "site_moments_μB": {"Ni": 1.59, "Np2": 0.06, "Np1": 0.95}, "with_spin_orbit": {"sizes_of_spin_moments_μB": {"Ni": 1.59, "Np": {"from": 0.06, "to": 0.89}}, "net_spin_moment_μB_per_formula_unit": 2.95}, "without_it_on_the_same_k_points": {"sizes_of_spin_moments_μB": {"Ni": 1.59, "Np": {"from": 0.06, "to": 0.95}}, "net_spin_moment_μB_per_formula_unit": 3.0}, "list_of_orders_from_another_structure_or_filling": [{"order": "parallel spins", "energy_meV_per_magnetic_atom": 0}, {"order": "spins opposed in none of the Ni–Np1 pairs at 3.66 Å, all at 6.67 Å and all of the Ni–Ni pairs at 7.34 Å", "energy_meV_per_magnetic_atom": 3.7}, {"order": "spins opposed in half of the Ni–Np1 pairs at 3.66 Å, half at 6.67 Å and none of the Ni–Ni pairs at 7.34 Å", "energy_meV_per_magnetic_atom": 9.1}, {"order": "spins opposed in all of the Ni–Np1 pairs at 3.66 Å, all at 6.67 Å and none of the Ni–Ni pairs at 7.34 Å", "energy_meV_per_magnetic_atom": 14.9}]}, "ground_state": {"method": "r²SCAN", "program": "dft", "energy_above_hull_meV_per_atom": 71}, "notes_on_the_results": {"notes": ["By their coarse meshes of k-points, the list's energies can be several meV off.", "The runs in the list of orders had another structure, spin state or filling of the orbitals than the ground state, so their energies don't measure the coupling of its spins.", "The crystal's relaxation began in space group R-3m with 18 atoms in the primitive cell, and didn't keep that symmetry.", "The pairs that O bridges at over 140° are Ni–O–Np at 3.66 Å (141°).", "This is the lowest state found from 19 collinear starts. The list's distances and energies, per magnetic atom, are from rougher runs with fewer k-points, on one structure close to the final one. With the two compared states relaxed and with the full k-points, the best other state lies 3.7 meV per magnetic atom higher. The list leaves out further states, from +12.8 up. The atoms that count as magnetic here are all of the Ni and 1/3 of the Np.", "The starting structure's symmetry leaves electrons in a partly filled degenerate level, so strains that split it were tried too, and led to this state.", "Parallel spins gain 165 meV per magnetic atom on leaving the crystal's symmetry, under which the electrons share a degenerate level's orbitals equally. That comes from filling some of those orbitals rather than others, together with the distortion, and mostly from the filling if the atoms hardly move."]}}